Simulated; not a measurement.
{"material": "amorphous Y₀.₉Si₀.₁O₁.₅₅ on GaSb", "family": "amorphous insulators on silicon, germanium and other cubic channels", "design": {"channel": "GaSb", "host": "Y", "guest": "Si", "share": 0.1, "nitrogen": 0}, "what": "one periodic stack of amorphous Y₀.₉Si₀.₁O₁.₅₅ and GaSb(001), with two interfaces", "formula": "Ga48Y54O105Sb40Si6", "method": "A stack is periodic, with two abrupt interfaces on GaSb(001), and has no native oxide, interlayer, hydrogen or fixed charge. Both of the channel's faces end in Ga. The insulator has just enough extra anions to take the electrons of the faces' cut bonds. The insulator was melted and quenched between the faces by the learned potential PET-MAD, with every mass set to 25 u, under restraints that keep the channel whole, its back bonds free of anions, the anions apart and the film unpolarised. Then r²SCAN relaxed it for up to about eight steps at one k-point, with the channel's inner planes held, and lined up the two sides by the potentials at their atoms. The insulator's edges are medians over 6 cells of the glass alone, which PET-MAD quenched and r²SCAN relaxed. They are from PBE0 with 1/ε∞ of exact exchange, in one snapshot of PET-MAD's zero-point and 300 K vibrations. The channel's edges are HSE06's at r²SCAN's lattice, with the valence edge raised as spin–orbit coupling raises r²SCAN's. The code is our DFT code, but for the channel's lattice and spin–orbit shift and the glass's ε∞, which are VASP's.", "check_against_measurements": {"summary": "This method failed its check, against internal photoemission from one group on 12 channels and photoemission from seven groups on silicon. Between channels, a change in the insulator's conduction edge over the channel's valence edge was 0.68 eV off (root mean square), where 0.5 was allowed and predicting no change gives 0.70. A change of insulator was 0.69 eV off for electrons, against 0.64, and 0.87 for holes, against 0.92. Without silica, both were about twice as far off as predicting no change. Against internal photoemission, the conduction edges of insulators other than silica lay 0.5 eV too low on silicon, on average, and 0.5 eV too high on germanium. Barriers for holes were 0.7 eV too high on average, and Al₂O₃'s and HfO₂'s on silicon 0.9 to 2.3 eV too high. Nine of the alloy channels weren't compared, SiGe among them. The channel's gap, which the barrier for electrons subtracts, is unchecked, as are the density, the permittivity and the bonds.", "properties": {}}, "caveats": ["The potential feels no long-range field, and it sets where the ions near the interface end up, and so the interface's dipole. Melting eight pairs again in r²SCAN moved their mean barriers by up to 0.7 eV, and the standard errors leave that out.", "A stack has a gap if r²SCAN gives it over 0.3 eV at its one k-point. The others are averaged in, and the mean is unsound if they are the majority.", "By our own rule, a cell is partly crystallised if its cations' strongest Bragg peak is over half a perfect crystal's. Glassy ones have 0.15 to 0.4 of it, and some lie between.", "The hybrid's gaps of these glasses can miss those of real films by about 2 eV either way. Silica's is 9.9 eV against a measured 8.9 (Afanas'ev and Stesmans, 2000)."], "this_stack": {"electron_barrier_ev": 2.402, "hole_barrier_ev": 3.105, "r2scan_gap_at_one_k_point_ev": 1.109}, "mean_of_all_stacks": {"electron_barrier_ev": 2.394, "hole_barrier_ev": 3.114, "percent_with_a_gap": 100.0}, "partly_crystallised": false, "strongest_bragg_peak_of_the_cations": 0.293, "mean_atom_of_the_channel_faces": {"bonds_to_insulator_anions": 2.0, "bonds_to_insulator_cations": 0.0, "bonds_along_the_face": 0.0, "share_with_under_four_bonds": 0.0}, "largest_force_left_ev_angstrom": 0.343, "quench_ps": 14.1, "structure_from_learned_potential": {"lattice_angstrom": [[12.272, 0.0, 0.0], [0.0, 12.272, 0.0], [0.0, 0.0, 33.759]], "sites_fractional": [["Ga", 0.0245, 0.0692, 0.4529], ["Ga", 0.2544, 0.2241, 0.4546], ["Ga", 0.9707, 0.4432, 0.4542], ["Ga", 0.297, 0.7927, 0.4551], ["Ga", 0.4938, 0.0094, 0.4521], ["Ga", 0.7595, 0.2615, 0.4597], ["Ga", 0.5364, 0.5502, 0.4573], ["Ga", 0.7532, 0.7162, 0.4589], ["Sb", 0.1321, 0.3652, 0.4097], ["Sb", 0.378, 0.1245, 0.404], ["Sb", 0.1255, 0.8881, 0.417], ["Sb", 0.382, 0.6347, 0.4103], ["Sb", 0.6219, 0.3804, 0.4139], ["Sb", 0.8705, 0.1406, 0.4065], ["Sb", 0.6423, 0.8775, 0.4151], ["Sb", 0.8815, 0.6095, 0.4101], ["Ga", 0.0039, 0.2551, 0.3618], ["Ga", 0.2457, 0.9953, 0.3635], ["Ga", 0.004, 0.7526, 0.3671], ["Ga", 0.2516, 0.5018, 0.3653], ["Ga", 0.5042, 0.2575, 0.3636], ["Ga", 0.7526, 0.9987, 0.3644], ["Ga", 0.5105, 0.7598, 0.3656], ["Ga", 0.7488, 0.498, 0.3639], ["Sb", 0.125, 0.125, 0.3181], ["Sb", 0.375, 0.375, 0.3181], ["Sb", 0.125, 0.625, 0.3181], ["Sb", 0.375, 0.875, 0.3181], ["Sb", 0.625, 0.125, 0.3181], ["Sb", 0.875, 0.375, 0.3181], ["Sb", 0.625, 0.625, 0.3181], ["Sb", 0.875, 0.875, 0.3181], ["Ga", 0.0, 0.0, 0.2726], ["Ga", 0.25, 0.25, 0.2726], ["Ga", 0.0, 0.5, 0.2726], ["Ga", 0.25, 0.75, 0.2726], ["Ga", 0.5, 0.0, 0.2726], ["Ga", 0.75, 0.25, 0.2726], ["Ga", 0.5, 0.5, 0.2726], ["Ga", 0.75, 0.75, 0.2726], ["Sb", 0.125, 0.375, 0.2272], ["Sb", 0.375, 0.125, 0.2272], ["Sb", 0.125, 0.875, 0.2272], ["Sb", 0.375, 0.625, 0.2272], ["Sb", 0.625, 0.375, 0.2272], ["Sb", 0.875, 0.125, 0.2272], ["Sb", 0.625, 0.875, 0.2272], ["Sb", 0.875, 0.625, 0.2272], ["Ga", 0.0, 0.25, 0.1818], ["Ga", 0.25, 0.0, 0.1818], ["Ga", 0.0, 0.75, 0.1818], ["Ga", 0.25, 0.5, 0.1818], ["Ga", 0.5, 0.25, 0.1818], ["Ga", 0.75, 0.0, 0.1818], ["Ga", 0.5, 0.75, 0.1818], ["Ga", 0.75, 0.5, 0.1818], ["Sb", 0.125, 0.125, 0.1363], ["Sb", 0.375, 0.375, 0.1363], ["Sb", 0.125, 0.625, 0.1363], ["Sb", 0.375, 0.875, 0.1363], ["Sb", 0.625, 0.125, 0.1363], ["Sb", 0.875, 0.375, 0.1363], ["Sb", 0.625, 0.625, 0.1363], ["Sb", 0.875, 0.875, 0.1363], ["Ga", 0.0052, 0.9946, 0.0893], ["Ga", 0.2535, 0.2475, 0.0901], ["Ga", 0.9983, 0.5021, 0.0926], ["Ga", 0.254, 0.7444, 0.0897], ["Ga", 0.5011, 0.0002, 0.0901], ["Ga", 0.753, 0.2468, 0.09], ["Ga", 0.497, 0.5019, 0.0882], ["Ga", 0.7471, 0.7532, 0.089], ["Sb", 0.1157, 0.3697, 0.0488], ["Sb", 0.3842, 0.1279, 0.0416], ["Sb", 0.1247, 0.8596, 0.0435], ["Sb", 0.3722, 0.6257, 0.0385], ["Sb", 0.625, 0.3704, 0.0458], ["Sb", 0.8816, 0.1216, 0.0435], ["Sb", 0.6192, 0.8777, 0.0415], ["Sb", 0.8848, 0.6323, 0.0463], ["Ga", 0.9731, 0.276, 0.9983], ["Ga", 0.269, 0.9744, 0.005], ["Ga", 0.0279, 0.7121, 0.9924], ["Ga", 0.2126, 0.5076, 0.0018], ["Ga", 0.5406, 0.2218, 0.9945], ["Ga", 0.7333, 0.024, 0.9993], ["Ga", 0.4734, 0.7837, 0.9915], ["Ga", 0.7736, 0.4872, 0.0076], ["O", 0.6419, 0.3979, 0.5564], ["O", 0.7939, 0.2654, 0.6082], ["Y", 0.8383, 0.35, 0.6735], ["O", 0.6059, 0.8274, 0.7207], ["Y", 0.7866, 0.9875, 0.8104], ["Y", 0.6574, 0.8416, 0.5911], ["O", 0.4909, 0.2294, 0.5655], ["Y", 0.5826, 0.587, 0.9285], ["Si", 0.6529, 0.8153, 0.6772], ["O", 0.9379, 0.0504, 0.4972], ["O", 0.4152, 0.8831, 0.4635], ["O", 0.9277, 0.0626, 0.8379], ["O", 0.8724, 0.3633, 0.8965], ["O", 0.2123, 0.8202, 0.876], ["Y", 0.2033, 0.1915, 0.9349], ["Si", 0.7869, 0.7053, 0.7854], ["Y", 0.051, 0.2551, 0.6185], ["O", 0.8662, 0.381, 0.9799], ["Y", 0.9863, 0.5768, 0.7771], ["O", 0.5605, 0.4507, 0.7469], ["O", 0.7876, 0.1401, 0.9045], ["Y", 0.6179, 0.0869, 0.5517], ["Y", 0.2457, 0.4693, 0.8002], ["Y", 0.9725, 0.9078, 0.6148], ["Y", 0.0675, 0.9628, 0.8561], ["Y", 0.1242, 0.4587, 0.6943], ["Y", 0.1575, 0.3509, 0.5256], ["Y", 0.7977, 0.0971, 0.6379], ["Y", 0.8421, 0.596, 0.6246], ["O", 0.6597, 0.2181, 0.7662], ["Y", 0.4877, 0.0598, 0.8565], ["Y", 0.3166, 0.9235, 0.9152], ["O", 0.1876, 0.3132, 0.6601], ["O", 0.3264, 0.0896, 0.8869], ["O", 0.0698, 0.2842, 0.8268], ["Si", 0.6964, 0.13, 0.7318], ["O", 0.3223, 0.3115, 0.8072], ["Si", 0.0043, 0.3285, 0.7876], ["O", 0.2161, 0.0319, 0.9584], ["O", 0.2194, 0.2449, 0.58], ["O", 0.3838, 0.2715, 0.727], ["O", 0.806, 0.9644, 0.5859], ["O", 0.5454, 0.8077, 0.6457], ["O", 0.8622, 0.5105, 0.5649], ["Y", 0.5185, 0.0103, 0.6588], ["Y", 0.2986, 0.1916, 0.6824], ["O", 0.8878, 0.7276, 0.7543], ["Y", 0.4658, 0.8757, 0.5273], ["Y", 0.4192, 0.4381, 0.706], ["O", 0.0155, 0.0841, 0.6036], ["Y", 0.8297, 0.3414, 0.5491], ["Y", 0.3516, 0.7552, 0.8324], ["O", 0.9003, 0.4023, 0.8037], ["O", 0.9678, 0.725, 0.6437], ["Y", 0.6, 0.3154, 0.6147], ["O", 0.2463, 0.4107, 0.9604], ["O", 0.2381, 0.9995, 0.546], ["Y", 0.47, 0.2265, 0.7796], ["O", 0.0406, 0.2717, 0.9479], ["O", 0.4988, 0.58, 0.6812], ["O", 0.0771, 0.6295, 0.7178], ["Y", 0.8603, 0.7684, 0.9054], ["O", 0.3965, 0.0659, 0.7925], ["Y", 0.2313, 0.1842, 0.8384], ["O", 0.6047, 0.0126, 0.9026], ["O", 0.6884, 0.6433, 0.7625], ["Y", 0.3486, 0.1117, 0.5748], ["Y", 0.7302, 0.2969, 0.9365], ["O", 0.967, 0.2381, 0.7565], ["O", 0.7389, 0.6887, 0.5835], ["O", 0.9809, 0.4442, 0.652], ["Y", 0.0021, 0.4578, 0.933], ["O", 0.6748, 0.1565, 0.9827], ["O", 0.6454, 0.4239, 0.9014], ["O", 0.4383, 0.3301, 0.6486], ["O", 0.6496, 0.6264, 0.4829], ["O", 0.3458, 0.0667, 0.6379], ["O", 0.1043, 0.1257, 0.887], ["O", 0.8016, 0.4532, 0.7243], ["O", 0.9805, 0.8079, 0.8613], ["Y", 0.3518, 0.602, 0.5423], ["Y", 0.514, 0.3219, 0.5135], ["O", 0.8448, 0.6177, 0.8153], ["Y", 0.4245, 0.6731, 0.634], ["Y", 0.0713, 0.0835, 0.5426], ["O", 0.2796, 0.517, 0.7374], ["O", 0.2888, 0.7488, 0.672], ["Y", 0.5099, 0.9159, 0.7624], ["O", 0.6571, 0.4673, 0.8232], ["Y", 0.7884, 0.5081, 0.8659], ["Y", 0.4864, 0.343, 0.8881], ["O", 0.495, 0.0611, 0.5037], ["O", 0.8555, 0.7499, 0.4979], ["O", 0.126, 0.6174, 0.8138], ["O", 0.2948, 0.7556, 0.5086], ["O", 0.5174, 0.7282, 0.5584], ["O", 0.3645, 0.8815, 0.9778], ["Y", 0.9495, 0.2066, 0.8753], ["O", 0.1308, 0.1587, 0.4791], ["O", 0.374, 0.5798, 0.818], ["Y", 0.6134, 0.8289, 0.8606], ["O", 0.0813, 0.4198, 0.7635], ["O", 0.7189, 0.469, 0.6465], ["O", 0.5314, 0.2735, 0.9438], ["O", 0.996, 0.7699, 0.945], ["O", 0.3974, 0.4968, 0.9095], ["Y", 0.6213, 0.5785, 0.5515], ["O", 0.6917, 0.2222, 0.5075], ["O", 0.7993, 0.0562, 0.7484], ["O", 0.6975, 0.929, 0.6564], ["O", 0.5209, 0.2277, 0.843], ["O", 0.0468, 0.488, 0.4984], ["Y", 0.9791, 0.7904, 0.7045], ["O", 0.7091, 0.5551, 0.967], ["O", 0.0725, 0.6816, 0.5672], ["O", 0.3277, 0.8213, 0.7738], ["O", 0.6079, 0.9794, 0.815], ["O", 0.6227, 0.128, 0.6206], ["O", 0.7754, 0.9603, 0.9521], ["Y", 0.1807, 0.8294, 0.5546], ["Y", 0.8483, 0.916, 0.5227], ["Y", 0.1478, 0.6743, 0.6275], ["O", 0.6585, 0.915, 0.5295], ["O", 0.8601, 0.3628, 0.4792], ["O", 0.1423, 0.8572, 0.7223], ["Y", 0.0934, 0.6769, 0.8756], ["O", 0.5852, 0.0614, 0.7218], ["O", 0.1723, 0.0804, 0.7077], ["Y", 0.9872, 0.0993, 0.7165], ["Si", 0.7343, 0.0166, 0.9107], ["O", 0.1696, 0.5076, 0.8963], ["Y", 0.3078, 0.4025, 0.6114], ["O", 0.4371, 0.8797, 0.8697], ["O", 0.9413, 0.9556, 0.678], ["Y", 0.2534, 0.9839, 0.7595], ["O", 0.0921, 0.5769, 0.9778], ["O", 0.2916, 0.7123, 0.5891], ["O", 0.9369, 0.5904, 0.8965], ["O", 0.6974, 0.6732, 0.8862], ["O", 0.0148, 0.9049, 0.5493], ["O", 0.1448, 0.8624, 0.6199], ["Y", 0.2413, 0.9261, 0.6689], ["O", 0.3218, 0.2939, 0.496], ["O", 0.2424, 0.5299, 0.6505], ["O", 0.9459, 0.2007, 0.6682], ["O", 0.736, 0.1964, 0.6923], ["O", 0.5158, 0.7415, 0.9429], ["Y", 0.7308, 0.3794, 0.7753], ["O", 0.5236, 0.7522, 0.8121], ["O", 0.0064, 0.2776, 0.5539], ["O", 0.7763, 0.9238, 0.8782], ["O", 0.3864, 0.9672, 0.7087], ["Y", 0.5451, 0.5774, 0.7964], ["Si", 0.2759, 0.4431, 0.9144], ["Y", 0.2436, 0.7027, 0.7313], ["O", 0.4494, 0.5286, 0.5914], ["O", 0.482, 0.5024, 0.5061], ["Y", 0.6652, 0.5629, 0.7029], ["O", 0.7343, 0.7115, 0.6709], ["O", 0.2858, 0.3196, 0.8937], ["O", 0.2397, 0.4738, 0.5567], ["Y", 0.9579, 0.6174, 0.5286], ["O", 0.494, 0.9744, 0.5817], ["O", 0.7527, 0.8142, 0.8082], ["O", 0.161, 0.0357, 0.8095]]}, "structure_after_r2scan": {"lattice_angstrom": [[12.272, 0.0, 0.0], [0.0, 12.272, 0.0], [0.0, 0.0, 33.759]], "sites_fractional": [["Ga", 0.0201, 0.0728, 0.4538], ["Ga", 0.2513, 0.2229, 0.4533], ["Ga", 0.9657, 0.441, 0.4533], ["Ga", 0.2833, 0.7868, 0.4535], ["Ga", 0.4838, 0.0001, 0.452], ["Ga", 0.7485, 0.2674, 0.4579], ["Ga", 0.5278, 0.5503, 0.4548], ["Ga", 0.7471, 0.7158, 0.4585], ["Sb", 0.1279, 0.3638, 0.4093], ["Sb", 0.3755, 0.1219, 0.4035], ["Sb", 0.1182, 0.8896, 0.4166], ["Sb", 0.3765, 0.6361, 0.4085], ["Sb", 0.616, 0.3838, 0.4118], ["Sb", 0.8661, 0.1422, 0.4071], ["Sb", 0.6377, 0.877, 0.4157], ["Sb", 0.8788, 0.6093, 0.4103], ["Ga", 0.0013, 0.2527, 0.3615], ["Ga", 0.2427, 0.993, 0.3633], ["Ga", 0.0018, 0.7514, 0.3669], ["Ga", 0.2495, 0.5002, 0.365], ["Ga", 0.502, 0.2553, 0.3631], ["Ga", 0.751, 0.9976, 0.3647], ["Ga", 0.5092, 0.7597, 0.3651], ["Ga", 0.7484, 0.498, 0.3635], ["Sb", 0.125, 0.125, 0.3181], ["Sb", 0.375, 0.375, 0.3181], ["Sb", 0.125, 0.625, 0.3181], ["Sb", 0.375, 0.875, 0.3181], ["Sb", 0.625, 0.125, 0.3181], ["Sb", 0.875, 0.375, 0.3181], ["Sb", 0.625, 0.625, 0.3181], ["Sb", 0.875, 0.875, 0.3181], ["Ga", 0.0, 0.0, 0.2726], ["Ga", 0.25, 0.25, 0.2726], ["Ga", 0.0, 0.5, 0.2726], ["Ga", 0.25, 0.75, 0.2726], ["Ga", 0.5, 0.0, 0.2726], ["Ga", 0.75, 0.25, 0.2726], ["Ga", 0.5, 0.5, 0.2726], ["Ga", 0.75, 0.75, 0.2726], ["Sb", 0.125, 0.375, 0.2272], ["Sb", 0.375, 0.125, 0.2272], ["Sb", 0.125, 0.875, 0.2272], ["Sb", 0.375, 0.625, 0.2272], ["Sb", 0.625, 0.375, 0.2272], ["Sb", 0.875, 0.125, 0.2272], ["Sb", 0.625, 0.875, 0.2272], ["Sb", 0.875, 0.625, 0.2272], ["Ga", 0.0, 0.25, 0.1818], ["Ga", 0.25, 0.0, 0.1818], ["Ga", 0.0, 0.75, 0.1818], ["Ga", 0.25, 0.5, 0.1818], ["Ga", 0.5, 0.25, 0.1818], ["Ga", 0.75, 0.0, 0.1818], ["Ga", 0.5, 0.75, 0.1818], ["Ga", 0.75, 0.5, 0.1818], ["Sb", 0.125, 0.125, 0.1363], ["Sb", 0.375, 0.375, 0.1363], ["Sb", 0.125, 0.625, 0.1363], ["Sb", 0.375, 0.875, 0.1363], ["Sb", 0.625, 0.125, 0.1363], ["Sb", 0.875, 0.375, 0.1363], ["Sb", 0.625, 0.625, 0.1363], ["Sb", 0.875, 0.875, 0.1363], ["Ga", 0.0062, 0.9949, 0.0895], ["Ga", 0.2546, 0.2469, 0.0892], ["Ga", 0.9993, 0.5007, 0.0929], ["Ga", 0.2562, 0.7442, 0.0891], ["Ga", 0.4993, 0.0002, 0.0892], ["Ga", 0.7564, 0.2426, 0.0916], ["Ga", 0.4942, 0.5043, 0.0887], ["Ga", 0.7417, 0.7569, 0.0896], ["Sb", 0.1236, 0.3772, 0.0477], ["Sb", 0.3813, 0.1245, 0.0397], ["Sb", 0.1256, 0.8607, 0.0443], ["Sb", 0.3759, 0.6295, 0.0352], ["Sb", 0.6243, 0.3678, 0.0508], ["Sb", 0.8845, 0.123, 0.0435], ["Sb", 0.6194, 0.882, 0.0394], ["Sb", 0.8737, 0.6279, 0.0496], ["Ga", 0.9802, 0.2795, 0.0005], ["Ga", 0.2698, 0.9675, 0.0017], ["Ga", 0.0086, 0.7198, 0.9993], ["Ga", 0.205, 0.526, 0.999], ["Ga", 0.5406, 0.2302, 0.9978], ["Ga", 0.7318, 0.0351, 0.9988], ["Ga", 0.4803, 0.7867, 0.986], ["Ga", 0.7725, 0.476, 0.0108], ["O", 0.6395, 0.4027, 0.5545], ["O", 0.7981, 0.2729, 0.6075], ["Y", 0.8422, 0.3499, 0.6744], ["O", 0.5824, 0.8264, 0.7147], ["Y", 0.7408, 0.0002, 0.8044], ["Y", 0.6389, 0.8442, 0.5837], ["O", 0.4673, 0.2466, 0.5673], ["Y", 0.5826, 0.569, 0.9263], ["Si", 0.6318, 0.8151, 0.6712], ["O", 0.9374, 0.0552, 0.499], ["O", 0.4002, 0.8779, 0.4633], ["O", 0.8817, 0.0893, 0.8271], ["O", 0.8693, 0.3735, 0.8983], ["O", 0.2289, 0.7607, 0.8757], ["Y", 0.1812, 0.1703, 0.9287], ["Si", 0.785, 0.712, 0.783], ["Y", 0.0452, 0.2523, 0.618], ["O", 0.8757, 0.3846, 0.9832], ["Y", 0.9613, 0.5584, 0.7633], ["O", 0.5732, 0.4408, 0.7444], ["O", 0.7823, 0.1488, 0.9029], ["Y", 0.609, 0.0879, 0.5441], ["Y", 0.2329, 0.4595, 0.7973], ["Y", 0.9624, 0.9022, 0.6139], ["Y", 0.0006, 0.9773, 0.8513], ["Y", 0.1363, 0.4405, 0.6908], ["Y", 0.15, 0.344, 0.5238], ["Y", 0.7978, 0.1013, 0.6314], ["Y", 0.8204, 0.6037, 0.6207], ["O", 0.6423, 0.2037, 0.7652], ["Y", 0.464, 0.0432, 0.8537], ["Y", 0.2869, 0.9001, 0.9114], ["O", 0.1981, 0.2939, 0.6562], ["O", 0.2951, 0.0703, 0.8827], ["O", 0.0595, 0.2628, 0.8165], ["Si", 0.6758, 0.1309, 0.7258], ["O", 0.3091, 0.3049, 0.8086], ["Si", 0.9887, 0.32, 0.7819], ["O", 0.2019, 0.0158, 0.9562], ["O", 0.2012, 0.2207, 0.5741], ["O", 0.3767, 0.2648, 0.7259], ["O", 0.8036, 0.9574, 0.5858], ["O", 0.5272, 0.8014, 0.6396], ["O", 0.8599, 0.5144, 0.5645], ["Y", 0.5179, 0.0257, 0.6471], ["Y", 0.2826, 0.1629, 0.6895], ["O", 0.8747, 0.7167, 0.7463], ["Y", 0.4166, 0.8814, 0.5282], ["Y", 0.4258, 0.4282, 0.7051], ["O", 0.9999, 0.0803, 0.6025], ["Y", 0.829, 0.348, 0.5478], ["Y", 0.3608, 0.7381, 0.8322], ["O", 0.8982, 0.3964, 0.8058], ["O", 0.9525, 0.7182, 0.6402], ["Y", 0.6064, 0.3244, 0.613], ["O", 0.2125, 0.4532, 0.9503], ["O", 0.2512, 0.9769, 0.5465], ["Y", 0.451, 0.22, 0.7812], ["O", 0.0468, 0.2757, 0.9508], ["O", 0.4976, 0.5807, 0.6846], ["O", 0.0722, 0.6154, 0.7074], ["Y", 0.8687, 0.7606, 0.9055], ["O", 0.3512, 0.0741, 0.7947], ["Y", 0.2139, 0.1632, 0.8322], ["O", 0.6083, 0.009, 0.8924], ["O", 0.6765, 0.6529, 0.7648], ["Y", 0.3424, 0.1114, 0.573], ["Y", 0.7241, 0.3161, 0.9386], ["O", 0.9177, 0.2482, 0.7512], ["O", 0.717, 0.6878, 0.5803], ["O", 0.9933, 0.4155, 0.6506], ["Y", 0.0066, 0.4608, 0.9361], ["O", 0.675, 0.1696, 0.9846], ["O", 0.6349, 0.4194, 0.8945], ["O", 0.4567, 0.3453, 0.6481], ["O", 0.6431, 0.6227, 0.4802], ["O", 0.3385, 0.065, 0.6366], ["O", 0.0666, 0.1252, 0.8822], ["O", 0.8179, 0.4668, 0.7267], ["O", 0.9964, 0.8072, 0.8651], ["Y", 0.3393, 0.5981, 0.5415], ["Y", 0.5007, 0.3273, 0.5129], ["O", 0.8496, 0.6251, 0.8121], ["Y", 0.4133, 0.657, 0.6358], ["Y", 0.0713, 0.0821, 0.5437], ["O", 0.2707, 0.4976, 0.7328], ["O", 0.2825, 0.7321, 0.675], ["Y", 0.4826, 0.9255, 0.7506], ["O", 0.6725, 0.4544, 0.8181], ["Y", 0.7933, 0.5088, 0.8621], ["Y", 0.4763, 0.3272, 0.8899], ["O", 0.473, 0.0565, 0.5036], ["O", 0.8475, 0.749, 0.4983], ["O", 0.1173, 0.6146, 0.7953], ["O", 0.2747, 0.7488, 0.5074], ["O", 0.5021, 0.7373, 0.5502], ["O", 0.3625, 0.8733, 0.9718], ["Y", 0.924, 0.2253, 0.8667], ["O", 0.1305, 0.1566, 0.4799], ["O", 0.3661, 0.5748, 0.8031], ["Y", 0.6012, 0.8147, 0.8777], ["O", 0.0688, 0.4037, 0.7567], ["O", 0.72, 0.4697, 0.649], ["O", 0.5293, 0.2851, 0.9475], ["O", 0.9437, 0.7842, 0.9589], ["O", 0.3935, 0.4897, 0.9034], ["Y", 0.6034, 0.5825, 0.5471], ["O", 0.6719, 0.2244, 0.5037], ["O", 0.7742, 0.0493, 0.7408], ["O", 0.6773, 0.929, 0.6508], ["O", 0.504, 0.2124, 0.8439], ["O", 0.041, 0.482, 0.4984], ["Y", 0.9733, 0.7824, 0.7002], ["O", 0.6933, 0.4946, 0.9654], ["O", 0.0661, 0.6689, 0.5674], ["O", 0.3315, 0.8162, 0.7736], ["O", 0.5659, 0.9765, 0.805], ["O", 0.624, 0.1354, 0.6131], ["O", 0.7557, 0.9716, 0.9508], ["Y", 0.1674, 0.8166, 0.556], ["Y", 0.8464, 0.9174, 0.5216], ["Y", 0.1369, 0.6572, 0.6282], ["O", 0.6662, 0.9305, 0.5259], ["O", 0.8532, 0.3623, 0.4787], ["O", 0.1363, 0.8415, 0.7219], ["Y", 0.0899, 0.6592, 0.8591], ["O", 0.5643, 0.0671, 0.7124], ["O", 0.1417, 0.0813, 0.7168], ["Y", 0.96, 0.092, 0.717], ["Si", 0.735, 0.0232, 0.9072], ["O", 0.178, 0.4937, 0.8756], ["Y", 0.318, 0.3847, 0.6092], ["O", 0.4271, 0.8724, 0.8729], ["O", 0.9349, 0.9477, 0.6774], ["Y", 0.2214, 0.965, 0.7614], ["O", 0.0763, 0.5924, 0.9804], ["O", 0.2826, 0.7053, 0.5901], ["O", 0.9499, 0.59, 0.895], ["O", 0.7118, 0.6603, 0.8922], ["O", 0.0128, 0.9023, 0.5495], ["O", 0.1329, 0.8469, 0.6221], ["Y", 0.2395, 0.9006, 0.6687], ["O", 0.3181, 0.293, 0.4946], ["O", 0.2505, 0.5166, 0.646], ["O", 0.9342, 0.1912, 0.6671], ["O", 0.72, 0.2079, 0.6897], ["O", 0.5382, 0.7423, 0.9382], ["Y", 0.7329, 0.3617, 0.7705], ["O", 0.5337, 0.7045, 0.8354], ["O", 0.9993, 0.2772, 0.5536], ["O", 0.7918, 0.9279, 0.8781], ["O", 0.3502, 0.9845, 0.7113], ["Y", 0.5492, 0.5622, 0.7973], ["Si", 0.2681, 0.4423, 0.9065], ["Y", 0.2311, 0.6809, 0.736], ["O", 0.4499, 0.5309, 0.588], ["O", 0.4696, 0.5047, 0.5034], ["Y", 0.665, 0.5683, 0.7043], ["O", 0.7177, 0.7138, 0.6673], ["O", 0.2812, 0.3083, 0.8989], ["O", 0.2407, 0.4584, 0.5567], ["Y", 0.9531, 0.615, 0.526], ["O", 0.4918, 0.9782, 0.5803], ["O", 0.7657, 0.8286, 0.8026], ["O", 0.1237, 0.0151, 0.8097]]}, "definitions": "The barrier for holes is the channel's valence edge less the insulator's, and that for electrons is the insulator's conduction edge less the channel's. By our own rule, the glass's valence edge passes over one filled level for every 20 anions, which in oxides usually puts it 0.2 to 0.7 eV under the highest, and with nitrogen can put it further. Its conduction edge passes over up to as many empty levels that are spread over fewer than ten atoms.", "run_times": ["r²SCAN and HSE06 on the channel's crystal in our DFT code (8 atoms): 64 s on 16 vCPUs (AMD EPYC).", "melt, quench and vibrations of the glass with PET-MAD, 6 runs (102 atoms): 940 to 2,115 s each on 4 vCPUs (AMD EPYC, Intel Xeon).", "r²SCAN relaxation of the glass in our DFT code, 6 runs (102 atoms): 167 to 469 s each on 16 vCPUs (AMD EPYC, Intel Xeon).", "levels of the glass in our DFT code, once with HSE06 and twice with dielectric-dependent PBE0, 6 runs (102 atoms): 212 to 444 s each on 16 vCPUs (AMD EPYC, Intel Xeon).", "melt and quench of the insulator on the channel with PET-MAD, 10 runs (253 atoms): 1,223 to 1,869 s each on 16 vCPUs (AMD EPYC).", "r²SCAN relaxation of the stack in our DFT code, 10 runs (253 atoms): 307 to 991 s each on 16 vCPUs (AMD EPYC, Intel Xeon)."]}